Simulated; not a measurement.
{"formula": "ZrTiPt6", "space_group": "P4/mmm", "property": "plasma frequency and Fermi velocity", "method": {"name": "r²SCAN", "program": "The DFT code and BoltzTraP2 26.3.1", "known_error": "In our tests on 28 metals, its plasma frequencies missed the measured ones by 13% in the median and were mostly too high, most of all in the magnets Fe and FeSn, at 1.7 and 2.6 times the measured."}, "notes": ["BoltzTraP2 interpolated the bands from 2556 irreducible k-points. The sums over the Fermi surface are at 300 K, without spin–orbit coupling. The plasma frequency is Drude's, unscreened. All electrons are taken to have one mean free path λ, which isn't calculated. Correlations that make electrons heavier are left out."], "structure": {"cell": {"a": 3.975, "c": 7.936}, "sites": [["Zr", "1a", 0, 0, 0], ["Ti", "1b", 0, 0, 0.5], ["Pt", "1c", 0.5, 0.5, 0], ["Pt", "1d", 0.5, 0.5, 0.5], ["Pt", "4i", 0, 0.5, 0.2572]], "relaxed_in": "r²SCAN", "starting_structure": "a calculated one from the Alexandria database"}, "values": {"plasma_frequency_eV": 2.09, "rms_fermi_velocity_1e5_m_per_s": 3.91, "resistivity_times_mean_free_path_1e-16_ohm_m2": 53.3, "lowest_plasma_frequency_eV": 2.04, "highest_plasma_frequency_eV": 2.12, "resistivity_times_mean_free_path_along_best_axis_1e-16_ohm_m2": 51.2, "resistivity_times_mean_free_path_along_worst_axis_1e-16_ohm_m2": 58.1}, "ground_state": {"method": "r²SCAN", "program": "dft", "energy_above_hull_meV_per_atom": 14, "magnetic_order": "none"}, "notes_on_the_results": {"notes": ["The plasma frequency is 2.12 eV in the ab plane and 2.04 along c, with a root mean square of 2.09. On their own k-mesh, these sums have 0.17 states per eV and atom at the Fermi level.", "The resistivity times λ is 51.2 × 10⁻¹⁶ Ω m² in the ab plane and 58.1 along c, with a harmonic mean of 53.3."]}, "run_times": {"this_property": ["r²SCAN single point with band energies, 2 runs (8 atoms, 384 k-points): 18 s (bands at 72 k-points) and 21 s (bands at 165 k-points) on 4 vCPUs (AMD EPYC).", "r²SCAN single point with band energies, 9 runs (8 atoms, 384 k-points): from 11 s (bands at 320 k-points) to 20 s (bands at 852 k-points) on 16 vCPUs (AMD EPYC), summing to 2.2 min.", "BoltzTraP2, band interpolation and Boltzmann transport, 5 runs (8 atoms, 9 bands): from 4 s (72 irreducible k-points) to 59 s (2,556 irreducible k-points) on 4 vCPUs (AMD EPYC), summing to 87 s.", "Together these used 44 vCPU-minutes."]}}